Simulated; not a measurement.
{"formula": "Y2Ru2CP2", "space_group": "C2/m", "property": "optical response and colour of a metal", "method": {"name": "r²SCAN", "program": "dft", "known_error": "In our tests on 21 metals, its reflectance near 633 nm missed the measured one by 4 percentage points in the median, but by 19 to 28 in copper, TiN and AuAl₂, and in an earlier test by 38 in VN."}, "notes": ["The spectrum is that of independent particles, without local fields or spin–orbit coupling. The free electrons' damping isn't calculated, but taken as 0.1 eV. The transitions between bands are smeared by 0.1 eV, and their lifetimes, which would smooth peaks and dips, are left out.", "A reflectance is a flat surface's at normal incidence, and the colour is that of its mirror reflection in daylight. They and ε are means over polarisations. The film is free-standing and has that mean ε, and the sunlight is AM1.5G. The sphere is far smaller than the wavelength, and a value for a range is a mean over photon energy.", "The lowest plasmon is taken as the first energy at which ε₁ rises through zero with an ε₂ under 2, or under 5 if that zero is sharp. The strongest peak of energy loss can lie far higher. Over 8 eV ε₁ often grazes zero, so the plasmon can be many eV wide, and another zero could have counted. Its energy hasn't been tested against measurement."], "structure": {"cell": {"a": 10.949, "b": 3.905, "c": 6.654, "beta": 125.9}, "sites": [["Y", "4i", 0.434, 0, 0.6899], ["Ru", "4i", 0.1969, 0, 0.0858], ["C", "2a", 0, 0, 0], ["P", "4i", 0.1758, 0, 0.7068]], "relaxed_in": "r²SCAN", "starting_structure": "a calculated one from the Alexandria database"}, "values": {"unscreened_plasma_energy_of_free_electrons_eV": 3.52, "least_unscreened_plasma_energy_over_polarisations_eV": 2.71, "polarisation_of_plasmon_and_onset": "in the direction in which the crystal conducts best", "lowest_plasmon_eV": 18.6, "interband_onset_eV": null, "reflectance_percent": {"450 nm": 45, "550 nm": 48, "633 nm": 51, "650 nm": 51}, "permittivity_at_633_nm": {"ε1": 1.1, "ε2": 20}, "interband_ε2": {"0.5 eV": 23, "0.75 eV": 24, "1 eV": 25, "1.25 eV": 23, "1.5 eV": 22, "2 eV": 19, "3 eV": 12, "5 eV": 9.1}, "colour_CIELAB": {"L*": 75, "a*": 0, "b*": 4, "C*": 4}, "sunlight_absorbed_by_an_opaque_piece_percent": 49, "daylight_through_a_10_nm_film_percent": 27, "width_of_hyperbolic_range_eV": 0.0, "absorption_of_a_small_sphere_in_water_um2_per_um3": {"400 to 700 nm": 15, "700 to 1350 nm": 5.4}, "mean_interband_ε2_from_800_to_2500_nm": 23}, "ground_state": {"method": "r²SCAN", "program": "dft", "energy_above_hull_meV_per_atom": 97, "magnetic_order": "none"}, "notes_on_the_results": {"notes": ["The free electrons' plasma energy is 3.52 eV (4.1 along b, 3.6 nearly perpendicular to the bc plane and 2.7 at 7° from c). The plasmon is given for light polarised in the direction in which the crystal conducts best. That polarisation's ε₁ first rises through zero at 1.15 eV, but with an ε₂ of 17 that is too damped to count as a plasmon. The lowest zero that is sharp, or has little loss, is the plasmon at 18.60 eV.", "For light polarised in the direction in which the crystal conducts best, the ε₂ of the transitions between bands is already over 1 at 0.3 eV, the lowest energy that is looked at, so no onset is given. A clear window, in which it stays under 1 just above the plasmon, is looked for only where the plasmon lies under 5 eV.", "At 633 nm, by axis, ε is −4.2 + 28i at 10° from a, 0.43 + 19i along b and 7.1 + 12i nearly perpendicular to the ab plane. Depending on the polarisation, the reflectance runs from 38 to 62%, a contrast of 24 points.", "The absorption of a small sphere of it in water has no strong, clear peak between 0.5 and 5 eV, but rises to 48 μm² per μm³ by 5 eV. The sphere's plasmon needs ε₁ near −3.5 and a small ε₂.", "From 2.99 eV to 7.54 eV, ε₁ is negative for one polarisation and positive for another, and that is the widest of several such stretches. But to count as hyperbolic it has to be larger in size than ε₂ in both, and no such range is 0.05 eV wide. Within that stretch it comes nearest at 3.44 eV, where ε is −4.5 + 13i nearly perpendicular to the bc plane and 4.1 + 12i at 7° from c."]}, "run_times": {"this_property": ["r²SCAN single point with independent-particle optics (7 atoms, 540 k-points, 270-point k-mesh for the optics, 91 bands, k·p interpolation between the k-points): 75 s on 4 vCPUs (AMD EPYC)."]}}